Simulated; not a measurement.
{"formula": "Cs2GeTe3O12", "space_group": "R-3m", "property": "spin–orbit splittings at the band edges", "method": {"name": "r²SCAN with spin–orbit coupling", "program": "dft", "known_error": "In our tests on 11 semiconductors with no atom heavier than tellurium, r²SCAN's split-off energies were typically 5% under the measured ones (in Carrier and Wei, arXiv:cond-mat/0403409), while its gaps are usually too narrow, and its spin splittings have had only one test against measurement (Sakano et al., arXiv:1205.3005)."}, "notes": ["The bands, and so the gap, were made self-consistent with spin–orbit coupling, with no atom moved.", "The crystal has an inversion, which with time reversal keeps every level twofold, so no band's spins are split.", "Coordinates of k are in the reciprocal axes of the conventional cell.", "The remaining notes are on the crystal's structure and ground state.", "The gap in r²SCAN is typically 20 to 30% too narrow, by our tests."], "structure": {"cell": {"a": 7.2, "c": 17.03}, "sites": [["Cs", "6c", 0, 0, 0.3713], ["Ge", "3a", 0, 0, 0], ["Te", "9d", 0.5, 0, 0.5], ["O", "18h", 0.1275, 0.8725, 0.9398], ["O", "18h", 0.1301, 0.8699, 0.1938]], "relaxed_in": "r²SCAN", "starting_structure": "a calculated one from the Materials Project"}, "values": {"r²SCAN_gap_without_the_coupling_eV": 1.34, "r²SCAN_gap_with_the_coupling_eV": 1.35, "valence_top_at": "near k = (0.26, 0, 1.35)", "conduction_bottom_at": "Γ", "valence_spin_splitting_meV": 0, "valence_spin_splitting_coefficient_α_eV_Å": 0, "conduction_spin_splitting_meV": 0, "conduction_spin_splitting_coefficient_α_eV_Å": 0}, "ground_state": {"method": "r²SCAN", "program": "dft", "energy_above_hull_meV_per_atom": 0, "magnetic_order": "none"}, "notes_on_the_results": {"notes": ["Without the coupling, neither edge is a threefold level that lies clear of the other bands, so no split-off energy is given."]}, "run_times": {"this_property": ["r²SCAN+SOC single point with band energies (18 atoms, 50 k-points, with a search for the band edges over many further k-points): 7 s on 16 vCPUs (AMD EPYC)."]}}